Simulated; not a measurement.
{"formula": "PdCrO2", "space_group": "R-3m", "property": "the elastic constants, and the bulk, shear and Young's moduli", "method": {"name": "small strains, starting from the crystal as relaxed in revPBE+D3", "program": "our DFT code", "run_in": "revPBE+D3", "as_run": ["Our DFT code strained the relaxed crystal, in revPBE+D3."], "by_quantity": ["bulk modulus: revPBE+D3, Hill's mean"], "in_general": "The cell is strained slightly along each independent direction, its atoms are relaxed, and the elastic constants are read from the stresses, in the ground state's own method and magnetic order. The moduli are Hill's means for a dense polycrystal at 0 K. They say how a perfect crystal gives at first, and nothing of when it yields or breaks. Our DFT code, VASP or ABINIT gives the forces and stresses, and our own scripts fit the constants to them. Outside our DFT code they also relax the atoms, and they correct VASP's stress for its cutoff.", "caveats": ["The ground state's runs didn't search the filling of the open d or f shell, so a state of lower energy, perhaps with a gap, may have been missed."]}, "notes": ["Our DFT code strained the relaxed crystal, in revPBE+D3."], "structure": {"cell": {"a": 2.884, "c": 18.349}, "sites": [["Pd", "3a", 0, 0, 0], ["Cr", "3b", 0, 0, 0.5], ["O", "6c", 0, 0, 0.1098]], "relaxed_in": "revPBE+D3", "starting_structure": "a calculated one from the Materials Project"}, "values": {"bulk_modulus_in_GPa": 174, "shear_modulus_in_GPa": 64, "Young's_modulus_in_GPa": 171}, "notes_on_the_results": {"notes": ["Elastic constants in GPa (atoms relaxed under strains of about 2%, x along a and y in the plane of a and b, averaged over magnetic domains): C₁₁ = 220, C₁₂ = 95.9, C₁₃ = 140, C₃₃ = 515, C₄₄ = 46.3, C₁₄ = −6.5.", "A polycrystal, by Hill's mean: bulk modulus 174 GPa, shear modulus 64.0 GPa, Young's modulus 171 GPa, Poisson's ratio 0.34."]}, "run_times": {"this_calculation": ["Our DFT code, revPBE+D3 relaxation in a fixed cell for the elastic constants, 9 runs (16 atoms, 891 k-points, spin-polarised): from 84 s (4 steps) to 5.2 min (5 steps) on 16 vCPUs, summing to 30 min."]}}